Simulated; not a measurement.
{"title": "A matched pair for the selective deposition of Ru: Ru(PhEt)(Et-chd), with no inhibitor, on Pt(111) and on SiO₂", "precursor": "Ru(PhEt)(Et-chd) [(1-ethyl-1,4-cyclohexadiene)(ethylbenzene)ruthenium]", "co-reactant": "H₂ [hydrogen]", "series": ["Selective deposition: Ru(PhEt)(Et-chd) [(1-ethyl-1,4-cyclohexadiene)(ethylbenzene)ruthenium], with no inhibitor, on two surfaces. The first is each member in turn, and the second is amorphous SiO₂ with 4.1 OH per nm²", "Selective deposition: each precursor, with no inhibitor, on two surfaces. The first is bare Pt(111), and the second is amorphous SiO₂ with 4.1 OH per nm²"], "method": "Plane-wave PAW DFT, on periodic slabs. Learned potentials quenched any glass and proposed the poses and paths, and r²SCAN+rVV10 refined the lowest, so it gives the structures, bond lengths and charges. The other functionals' energies are single points on those structures, with hybrids only where the slab has a gap. A lower pose or path may exist, and only a few sorts of first reaction were searched.", "known_errors": "Such calculations failed our test of whether they predict a measured selectivity. A kinetic rule, which we fixed beforehand, turned their energies into a call of growth on one surface, on the other, or with no selectivity. It was right for 22 of 50 published cases (44%), where always saying “no selectivity” is right for 25. Of the 25 selective cases it got 6 and had 3 backwards, and it called 9 of the other 25 selective. Where all the functionals agreed it was right for 19 of 38. On 24 further cases it got 11, as does that same guess. This tests the slabs, the energies and that rule together, and says nothing of any one energy's accuracy. The simpler comparisons of rates that are given here weren't tested themselves, and neither they nor the methods' agreement should be read as a forecast of whether or where a film grows. Each surface is one small, ideal patch, which is taken to stay as it is. A rate is that of the most reactive site that was found, however scarce, so a face with few such sites can seem as reactive as one with many. Steps, grain boundaries, dirt, later reactions, the precursor's decomposition in the gas and the growth of nuclei are left out, so a ratio of first steps' rates isn't a film's selectivity. This method's transition states missed our check against measurements: r²SCAN+rVV10 put 18 of 19, mostly of small molecules on silicon and metals, lower against the gas than experiments do, and was off by 0.38 eV on average (76% of their mean size, or 3.7 decades in a rate at 250 °C), and rev-vdW-DF2 by 0.30 eV (59%). A second check judged r²SCAN+rVV10's mean errors by pass marks that we fixed beforehand. Its measurements are mostly of small molecules, and its desorptions mostly of weakly bound ones, near 200 K. The 55 free-energy barriers to desorption from metals were 22% off, mostly too high, which passes, but is no better than guessing one value for all (rev-vdW-DF2 was 30% off, mostly too low, and misses). Without Au and Ag r²SCAN+rVV10's error is 32%, which would miss. The 31 on bare oxides and graphite were 18% off, which passes (rev-vdW-DF2 was 29% off, and misses). The 20 prefactors of desorption were 1.5 decades off, mostly too high, which only just passes, but is no better than guessing one value for all. The 16 free-energy barriers to a first reaction on metals were 26% off, mostly too low, which misses (rev-vdW-DF2 was 26% off, mostly too low, and misses). The 14 free-energy barriers to a layer's decomposition on metals were 51% off, mostly too high, which misses, and is no better than guessing one value for all (rev-vdW-DF2 was 50% off, and misses). The worst was four times too high, in a perfect layer that left its fragments no free site, and 3 more layers gave no value. The 10 chances that a precursor reacts at a collision were 4.2 decades off, too high in 8, which misses, and is no better than guessing one value for all (rev-vdW-DF2 was 4.0 decades off, too high in 8, and misses). About half of those references are our estimates from the dose that saturates a face, whereas the calculation is for its best site. The 12 chances that H₂ or CH₄ reacts at a collision with a metal were 1.6 decades off, too high in 12, which passes (rev-vdW-DF2 was 1.0 decades off, too high in 10, and passes). The 43 full layers' densities were 27% off, which misses. On metals the outcome was right for 42 of 43 molecules that react on heating, and 18 of 27 that leave whole, which misses. Another 5 of its slowest cases hadn't ended. No rate was checked for a precursor of Mo, Ru or Hf, on a native oxide, or for any precursor on a layer. The SiO₂ slab isn't in its lowest form. The values here count from the slab as it was prepared, unless they say otherwise.", "definitions": "Energies are electronic ones, in eV, with no zero-point term. A binding energy, a top and a reaction energy count from the surface and the molecule apart, and are negative where they lie lower. A reaction's top is its highest saddle, or what stands in for one, and its products may lie higher still. Its barrier is that top above the whole molecule's bound state, as it's given. No barrier was searched between that state and the gas or a path's start, so the desorption barrier is taken as the binding's size. A reaction's values are those of the site where its path was followed, and its product may lie lower at another. A table of the fastest reaction's rates takes each method's own fastest at each temperature. A star marks what is bound to the surface, and ·H a molecule or ligand that has taken up a hydrogen.", "rates": {"about": "Rates are by transition-state theory, from each named method's energies on r²SCAN+rVV10's structures, with a value for each temperature. The spread is the range of the methods' logarithms. rev-vdW-DF2 and optB88-vdW are close kin, so their agreement shows little. Gases are ideal, with their translation, rigid rotation, symmetry number and spin. Calculated vibrations are r²SCAN+rVV10's harmonic ones, of the whole molecule and of the surface's light atoms that it engages. A small imaginary one counts as real, and any under 50 cm⁻¹ is raised to that. Estimated vibrations come from a rule of ours, which turns a gas's rigid motions into soft vibrations and is fitted to calculated ones, so their prefactors are only typical ones. On 919 calculated states, most of them outside that fit, it misses the free energy's thermal part by 12% on average (about 13-fold in a rate at 280 °C), and by far more with bulky ligands, so it's shifted to match a like calculated state where there is one. Where H₂ meets a precursor's fragment, the estimate for a top or an added product is instead the median of the like calculated ones, which misses those by 7% on average. Every site is taken to cover 0.2 nm², to match the calculated one, to ignore its neighbours and to trap each molecule that strikes it while it's empty. Desorption follows from that by detailed balance. “At once” marks a constant over kT/h, about 10¹³ s⁻¹, where this theory fails and no spread is given. A reaction's rate is how fast an unreacted site is converted for good, if that were its only reaction. A product can fall back until its by-product leaves, or until a further step uses it up, which is assumed to take a second. Only the time that a site spends unreacted is counted, so a rate can exceed that step's. A reaction with no barrier, whose product lies below the bound molecule, is taken straight from the gas, with no wait as that molecule, so its rate is an upper limit. An H atom that splits off an arriving molecule on a metal is assumed not to return. The rate includes the wait for a molecule, so it can't exceed the collisions, and methods that all reach that limit may still differ on the barrier. Tunnelling, other conformers and a weakly bound molecule's free gliding are left out, so the spread isn't the whole error. These are single steps on an ideal face, and not rates of growth.", "celsius": [150, 250, 350], "pressures_Pa": {"precursor": 10, "co-reactant": 100}}, "surfaces": {"Pt(111)": {"is": "bare Pt(111)", "work_function_eV": {"r²SCAN+rVV10": 5.82}}, "SiO₂": {"is": "amorphous SiO₂ with 4.1 OH per nm²", "note": "This is one patch of 1.5 nm² of one glass, whose sites differ from each other and from other patches'. It has strained small rings, and hollows about 5 Å deep.", "its_form_here": "These are the values of another form of the surface, 0.02 eV below the prepared one in r²SCAN+rVV10, to which it relaxed once a molecule was taken off.", "slab's_band_edges_from_the_vacuum_eV": {"r²SCAN+rVV10": {"highest_filled": -7.92, "lowest_empty": -1.73}, "HSE06-D3(BJ)": {"highest_filled": -8.86, "lowest_empty": -1.54}}}}, "precursor_on_the_clean_surfaces": {"Pt(111)": {"cell": "1.07 nm², 64 atoms before the gas, 3×3 k-points and 570 eV", "doubts": ["Some of these results are doubtful; see the notes after them."], "whole_molecule": {"shortest_distances_Å": {"its Ru to the face's Pt": 2.6, "its C to the face's Pt": 2.11}, "its_most_stretched_bond": "Ru–C, by 84%", "bader_charge_of_the_bound_molecule_e": 0.45, "binding_energy_eV": {"r²SCAN+rVV10": -3.61, "rev-vdW-DF2": -2.87, "optB88-vdW": -2.97, "spread": "0.74 eV (20%)"}, "vibrations": "calculated", "desorption": {"log10_prefactor_per_second_at_250_C": 20.4, "log10_rate_constant_per_second": {"r²SCAN+rVV10": [-22.9, -14.6, -9.0], "rev-vdW-DF2": [-14.1, -7.5, -3.0], "optB88-vdW": [-15.3, -8.5, -3.9], "spread": [8.8, 7.1, 6.0]}}}, "fastest_reaction_by_r²SCAN+rVV10_at_250_C": {"equation": "Ru(PhEt)(Et-chd) → Ru(Et-chd)* + PhEt*", "doubts": ["Some of these results are doubtful; see the notes after them."], "sort": "scission of its Ru–PhEt bond", "bader_charge_of_the_gas's_atoms_at_its_end_e": 0.54, "reaction_energy_eV": {"r²SCAN+rVV10": -3.89, "rev-vdW-DF2": -3.01, "optB88-vdW": -3.06, "spread": "0.88 eV (23%)"}, "vibrations": "calculated", "notes_on_the_results": {"doubts": ["No barrier was found on the path to its product, so its rate is an upper limit.", "Its path starts from a shallow minimum 0.51 eV above the bound molecule in r²SCAN+rVV10, so a molecule that has settled needs at least that much.", "On its path the molecule comes near its periodic image, so the values include that contact.", "Its reaction energy is that of a lower form of the product, to which no way was calculated."]}}, "log10_rate_of_the_fastest_reaction_per_site_per_second": {"r²SCAN+rVV10": [4.2, 4.1, 4.1], "rev-vdW-DF2": [4.2, 4.1, 4.1], "optB88-vdW": [4.2, 4.1, 4.1], "spread": [0.0, 0.0, 0.0]}, "other_reactions": [{"equation": "Ru(PhEt)(Et-chd) → C₁₆H₂₁Ru* + H*, by C–H scission", "doubts": ["Some of these results are doubtful; see the notes after them."], "r²SCAN+rVV10": {"reaction_energy_eV": -3.6}, "notes_on_the_results": {"doubts": ["On its path the molecule comes near its periodic image, so the values include that contact.", "Its reaction energy is that of a lower form of the product, to which no way was calculated."]}}], "notes_on_the_results": {"doubts": ["The bound molecule comes within 2.9 Å of its periodic image, so its energy includes that contact.", "The bound molecule has a bond far longer than in the gas (Ru–C, by 84%), so it's only loosely called whole. Its binding, and the barriers that count from it, are those of a molecule that has already opened or partly come apart.", "The program warned of the electronic state or energy of the bound molecule (unconfirmed nonmagnetic state)."]}}}, "co_reactant_on_the_clean_surface": {"Pt(111)": {"cell": "1.07 nm², 64 atoms before the gas, 3×3 k-points and 570 eV", "doubts": ["Some of these results are doubtful; see the notes after them."], "whole_molecule": {"shortest_distances_Å": {"its H to the face's Pt": 2.55}, "bader_charge_of_the_bound_molecule_e": -0.01, "binding_energy_eV": {"r²SCAN+rVV10": -0.08, "rev-vdW-DF2": -0.05, "optB88-vdW": -0.07, "spread": "0.03 eV"}, "vibrations": "calculated", "desorption": {"log10_prefactor_per_second_at_250_C": 11.1, "log10_rate_constant_per_second": {"r²SCAN+rVV10": [11.1, 11.1, 11.1], "rev-vdW-DF2": [11.4, 11.4, 11.3], "optB88-vdW": [11.2, 11.2, 11.2], "spread": [0.3, 0.3, 0.2]}}}, "fastest_reaction_by_r²SCAN+rVV10_at_250_C": {"equation": "H₂ → H* + H* (one of its paths)", "doubts": ["Some of these results are doubtful; see the notes after them."], "sort": "a reaction in which its H–H bond parts", "bader_charge_of_the_gas's_atoms_at_its_end_e": -0.01, "reaction_energy_eV": {"r²SCAN+rVV10": -1.05, "rev-vdW-DF2": -0.78, "optB88-vdW": -0.69, "spread": "0.36 eV (34%)"}, "vibrations": "calculated", "notes_on_the_results": {"doubts": ["No barrier was found on the path to its product. By r²SCAN+rVV10 at 250 °C its H could return within a second, so its rate holds only if that H is carried off."]}}, "log10_rate_of_the_fastest_reaction_per_site_per_second": {"r²SCAN+rVV10": [6.3, 6.2, 6.2], "rev-vdW-DF2": [6.3, 6.2, 6.2], "optB88-vdW": [6.3, 6.2, 6.2], "spread": [0.0, 0.0, 0.0]}, "other_reactions": [{"equation": "H₂ → H* + H* (one of its paths)", "doubts": ["Some of these results are doubtful; see the notes after them."], "r²SCAN+rVV10": {"top_eV": -0.06, "reaction_energy_eV": -1.05}, "notes_on_the_results": {"doubts": ["Its saddle is very loose, or another motion's."]}}], "notes_on_the_results": {"doubts": ["The program warned of the electronic state or energy of the bound molecule (unconfirmed nonmagnetic state)."]}}}, "co_reactant_on_what_the_precursor_leaves_at_250_C": {"SiO₂": {"the_fragment": "It's the product of O–H* + Ru(PhEt)(Et-chd) → O–Ru(PhEt)(Et-chd·H)*. The fragment is taken as given. By r²SCAN+rVV10 at 250 °C and 10 Pa it forms at 10^3.9 s⁻¹ for each site, and falls back at 10^7.6 s⁻¹. That first reaction has doubts of its own. ·H₂ marks a ligand that has taken up two hydrogens. An atom that is called the face's may be the fragment's.", "cell": "1.45 nm², 140 atoms before the gas, 1×1 k-points and 540 eV", "whole_molecule": {"shortest_distances_Å": {"its H to the face's O": 2.64}, "bader_charge_of_the_bound_molecule_e": 0.0, "binding_energy_eV": {"r²SCAN+rVV10": -0.07, "rev-vdW-DF2": -0.08, "optB88-vdW": -0.11, "HSE06-D3(BJ)": -0.09, "ωB97M-V": -0.09, "spread": "0.04 eV"}, "vibrations": "calculated", "desorption": {"log10_rate_constant_per_second": {"r²SCAN+rVV10": ["at once", "at once", "at once"], "rev-vdW-DF2": ["at once", "at once", "at once"], "optB88-vdW": [12.9, 12.9, 13.0], "HSE06-D3(BJ)": ["at once", "at once", 13.1], "ωB97M-V": ["at once", "at once", 13.1]}}}, "fastest_reaction_by_r²SCAN+rVV10_at_250_C": {"equation": "Ru(PhEt)(Et-chd·H)* + H₂ → RuH(PhEt)(Et-chd·H)* + H*, with that H on an atom that held the fragment, and then RuC₁₆H₂₄ leaves to the gas", "doubts": ["Some of these results are doubtful; see the notes after them."], "sort": "scission of its H–H bond across the fragment's bond to the face", "lengths_at_its_top_Å": {"H–H, parting": 0.75, "H–O, forming": 2.53, "Ru–H, forming": 3.1}, "barrier_eV": {"r²SCAN+rVV10": 0.83, "rev-vdW-DF2": 0.83, "optB88-vdW": 0.8, "HSE06-D3(BJ)": 0.71, "ωB97M-V": 0.74, "spread": "0.12 eV (14%)"}, "reaction_energy_with_the_by_product_in_the_gas_eV": {"r²SCAN+rVV10": 1.11, "rev-vdW-DF2": 1.04, "optB88-vdW": 1.51, "HSE06-D3(BJ)": 1.09, "ωB97M-V": 1.23, "spread": "0.47 eV (42%)"}, "desorption_barrier_of_the_by_product_eV": {"r²SCAN+rVV10": 1.49, "rev-vdW-DF2": 1.35, "optB88-vdW": 1.76, "HSE06-D3(BJ)": 1.61, "ωB97M-V": 1.59, "spread": "0.41 eV (28%)"}, "vibrations": "calculated and estimated", "log10_prefactor_per_second_at_250_C": 12.2, "notes_on_the_results": {"doubts": ["Its saddle is very loose, or another motion's.", "Its by-product was taken away and the rest relaxed. A short scan of any bond that held it met nothing harder than the reaction itself, but no saddle was searched for, so the rate is an upper limit.", "A path with a saddle 0.68 eV lower was passed over, for its poorer product or its other stages."]}}, "log10_rate_of_the_fastest_reaction_per_site_per_second": {"r²SCAN+rVV10": [-4.1, -2.4, -1.2], "rev-vdW-DF2": [-4.1, -2.4, -1.2], "optB88-vdW": [-3.3, -1.9], "HSE06-D3(BJ)": [-1.9, -0.7, 0.1], "ωB97M-V": [-3.2, -1.7, -0.4]}, "other_reactions": [{"equation": "Ru(PhEt)(Et-chd·H)* + H₂ → RuH(PhEt)* + Et-chd·H₂", "r²SCAN+rVV10": {"reaction_energy_with_the_by_product_in_the_gas_eV": 0.34}, "notes_on_the_results": {"doubts": ["A path with a saddle 0.34 eV lower was passed over, for its poorer product or its other stages."]}}, {"equation": "Ru(PhEt)(Et-chd·H)* + H₂ → Ru(Et-chd·H)(H₂)* + PhEt", "doubts": ["Some of these results are doubtful; see the notes after them."], "r²SCAN+rVV10": {"reaction_energy_with_the_by_product_in_the_gas_eV": 1.36}, "notes_on_the_results": {"doubts": ["Its top is a constrained structure, and no saddle."]}}]}}, "comparison": {"about": "These are calculated steps on ideal slabs, and no forecast of whether or where a film grows, even where the methods agree. A rule that we built on such steps called 22 of 50 published cases of selective deposition rightly (44%), where always saying “no selectivity” gets 25. What follows comes from the same states as the rates above. The precursor's uptake is how often an empty site gains it for at least a second. Where the bound molecule stays that long, every collision is assumed to count, less any that a calculated saddle before that state turns back. Otherwise it's the collisions times the chance of its likeliest reaction that leaves its central atom there. It has a range where a product can fall back or carry that atom off, or where the whole molecule, if it ignored its neighbours, would fill most sites but leaves within a second, as the further step that uses that state up takes a second or no time. Where r²SCAN+rVV10 has a by-product leave within that second, its calculated exit is the further step, and gives no range.", "log10_of_the_precursor's_uptake_on_Pt(111)_over_that_on_SiO₂": {"r²SCAN+rVV10": ["0.0 to 4.4", "0.2 to 7.4", "0.9 to 8.5"], "rev-vdW-DF2": ["0.5 to 6.6", "1.4 to 9.2", "2.1 to 9.3"], "optB88-vdW": [0.9, "0.0 to 4.6", "0.0 to 5.8"], "spread": [5.7, 4.6, 3.5]}, "at_250_C": "By r²SCAN+rVV10, on Pt(111) the precursor binds by 3.6 eV and stays, and is assumed to be taken up at every collision, which is an upper limit, as any barrier on its way in is left out. On Pt(111) its bound state already has a bond far longer than in the gas, and so is partly reacted. On SiO₂ the precursor is taken up by reacting (O–H* + Ru(PhEt)(Et-chd) → O–Ru(PhEt)(Et-chd·H)*), at very roughly 10^-3 s⁻¹, or at very roughly 10^4 s⁻¹ if that product, which can fall back, is used up at once. On SiO₂ the top is approximate, so the rate is rough. On SiO₂ part of that reaction's way has no calculated top, so the rate may be too high. On SiO₂ that reaction may have an easier way than the one that is given, so the rate may be too low. Its calculated uptake is left undecided between the two by r²SCAN+rVV10 and optB88-vdW, but at least tenfold faster on Pt(111) by rev-vdW-DF2."}, "run_times": {"about": "Measured hours of all the calculations that this pair draws on, most of which other records share. A card is a GPU.", "programs": ["dft", "dft", "PET-MAD-S 1.6.0", "simple-dftd3 1.7"], "r²SCAN+rVV10": {"core_hours": 1605.53, "card_hours": 0.61}, "rev-vdW-DF2": {"core_hours": 62.18}, "optB88-vdW": {"core_hours": 67.87}, "HSE06-D3(BJ)": {"core_hours": 30.07, "card_hours": 0.14}, "ωB97M-V": {"core_hours": 180.86, "card_hours": 0.37}, "searches, and other runs": {"core_hours": 331.13, "card_hours": 0.26}}}